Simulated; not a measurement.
{"formula": "BaZnBiF", "space_group": "P4/nmm", "property": "optical response and colour of a metal", "method": {"name": "r²SCAN+rVV10", "program": "dft", "known_error": "In our tests on 21 metals, its reflectance near 633 nm missed the measured one by 4 percentage points in the median, but by 19 to 28 in copper, TiN and AuAl₂, and in an earlier test by 38 in VN."}, "notes": ["The spectrum is that of independent particles, without local fields or spin–orbit coupling. The free electrons' damping isn't calculated, but taken as 0.1 eV. The transitions between bands are smeared by 0.1 eV, and their lifetimes, which would smooth peaks and dips, are left out.", "A reflectance is a flat surface's at normal incidence, and the colour is that of its mirror reflection in daylight. They and ε are means over polarisations. The film is free-standing and has that mean ε, and the sunlight is AM1.5G. The sphere is far smaller than the wavelength, and a value for a range is a mean over photon energy. The dip is the lowest clear local minimum from 390 to 750 nm, and its place is only rough."], "caution": "Some of these results are doubtful; see the notes after them.", "structure": {"origin_choice": 2, "cell": {"a": 4.509, "c": 9.664}, "sites": [["Ba", "2c", 0.25, 0.25, 0.3545], ["Zn", "2a", 0.75, 0.25, 0], ["Bi", "2c", 0.25, 0.25, 0.8257], ["F", "2b", 0.75, 0.25, 0.5]], "relaxed_in": "r²SCAN+rVV10", "starting_structure": "a calculated one, made by putting other elements into a structure from the Materials Project or the Crystallography Open Database and relaxing it with the learned potential PET-OMat"}, "values": {"unscreened_plasma_energy_of_free_electrons_eV": null, "polarisation_of_plasmon_and_onset": "none, as they are those of the mean ε", "lowest_plasmon_eV": null, "interband_onset_eV": 1.84, "reflectance_percent": {"450 nm": 47, "550 nm": 43, "633 nm": 38, "650 nm": 37}, "permittivity_at_633_nm": {"ε1": 18, "ε2": 2.4}, "dip_in_reflectance": {"wavelength_nm": 420, "reflectance_percent": 41}, "interband_ε2": {"0.5 eV": 0.04, "0.75 eV": 0.03, "1 eV": 0.11, "1.25 eV": 0.19, "1.5 eV": 0.5, "2 eV": 3.1, "3 eV": 10, "5 eV": 7.1}, "colour_CIELAB": {"L*": 72, "a*": -6, "b*": -5, "C*": 8}, "sunlight_absorbed_by_an_opaque_piece_percent": 64, "daylight_through_a_10_nm_film_percent": 32, "width_of_hyperbolic_range_eV": 0.08, "absorption_of_a_small_sphere_in_water_um2_per_um3": {"400 to 700 nm": 6.4, "700 to 1350 nm": 0.23}, "mean_interband_ε2_from_800_to_2500_nm": 0.15}, "ground_state": {"method": "r²SCAN+rVV10", "program": "dft", "energy_above_hull_meV_per_atom": 0, "magnetic_order": "none"}, "notes_on_the_results": {"notes": ["In this method it is a semimetal, whose few free carriers depend on how the Fermi level is smeared. Their plasma energy comes out about 1.2 eV (1.5 across c and 0.1 along c), which is too rough to count as a value, and the plasmon gets none either.", "Up to 8 eV, the mean ε₂ of the transitions between bands has local peaks of 26 at 2.5 eV and 17 at 3.7 eV. It first reaches 1 at 1.84 eV.", "At 633 nm, by axis, ε is 21 + 3.0i across c and 12 + 1.1i along c. Depending on the polarisation, it reflects 42% across c and 30% along c, a contrast of 12 points.", "The absorption of a small sphere of it in water has no strong, clear peak between 0.5 and 5 eV, but rises to 67 μm² per μm³ by 5 eV. The sphere's plasmon needs ε₁ near −3.5 and a small ε₂.", "From 0.3 eV, the lowest energy that is looked at, to 0.38 eV the crystal is hyperbolic: ε₁ is negative for one polarisation and positive for another, and in both larger in size than ε₂. The loss matters least at 0.30 eV, where ε is −13 + 7.9i across c and 8.7 + 0.05i along c. Its upper end is set by the negative ε₁, and just beyond it ε is −3.4 + 3.7i across c.", "The remaining notes are on the crystal's structure and ground state.", "The ground state's bands, in r²SCAN+rVV10, touch or overlap only slightly, and that functional can close a real gap.", "Spin–orbit coupling takes the ground state's density of states at the Fermi level from 0.07 to 0.05 per eV per atom."]}, "run_times": {"this_property": ["r²SCAN+rVV10 single point with independent-particle optics (8 atoms, 294 k-points, 65 empty bands): 21 min on 4 vCPUs (AMD EPYC)."]}}